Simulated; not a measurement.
{"formula": "Li3Pb2Br7", "space_group": "Cmc2_1", "property": "orbital make-up of the electronic states", "method": {"name": "r²SCAN+rVV10, with Löwdin's projections of the states", "program": "our DFT code", "known_error": "In our tests on 61 crystals, our DFT code and VASP agreed within 0.05 eV on a centre and 1 point on a share nine times in ten, but another choice of orbitals often changes a share by 10 to 60% of itself, and typically moves a centre by 0.1 eV, or by 0.3 for an early metal's d and 0.7 for a metal's p."}, "notes": ["Our DFT code projects the states on free atoms' orbitals, made orthogonal by Löwdin's method, and our own script averages over energy, so counts and shares are approximate.", "A shell's centre is the mean energy of the middle 80% of its filled states, over all its element's atoms, and its marks are the means around their 10% and 90% points. Its count includes its share of the bonds, so a formally empty shell has one too.", "Energies are from the valence-band top, and states are counted down to −17 eV. A shell may have gaps between its marks, so its centre is a mean and needn't be a level. Weight in a distant band can pull a mark far out, and the centre too.", "The shares of the highest filled and the lowest empty state are means over any states that are degenerate with them. Those within 0.3 eV can differ, since a flatter band nearby can outweigh that state.", "The rest of the states lies in shells that aren't named, such as most elements' outer s, or in no orbital, as between the atoms. Most metals' empty p shells aren't projected on, so their neighbours' counts and shares take in part of that weight.", "These states are calculated without spin–orbit coupling, which would split Br 4p and Pb 6p.", "The remaining notes are on the crystal's structure and ground state.", "Without spin–orbit coupling, the gap in r²SCAN+rVV10 of a halide of Tl or Pb is typically about 10% too narrow.", "With spin–orbit coupling a gap in r²SCAN+rVV10 is usually too narrow, so it needn't be nearer the real one than the gap without."], "caution": "The crystal's structure or ground state is in some doubt; see the notes after the results.", "values": {"filled_shells": {"Pb 6s": {"electrons_per_atom": 2.0, "centre_eV": -6.37, "lower_mark_eV": -7.7, "upper_mark_eV": -0.7}, "Pb 6p": {"electrons_per_atom": 1.4, "centre_eV": null, "lower_mark_eV": null, "upper_mark_eV": -1.3}, "Br 4p": {"electrons_per_atom": 5.5, "centre_eV": -1.62, "lower_mark_eV": -2.9, "upper_mark_eV": -0.6}}, "shares_within_0.3_eV_of_the_valence_band_top_percent": {"Br 4p": 84, "Pb 6s": 13, "Pb 6p": 2, "the rest": 1}, "shares_within_0.3_eV_of_the_conduction_band_bottom_percent": {"Pb 6p": 71, "Br 4p": 14, "Pb 6s": 1, "the rest": 13}, "shares_of_the_highest_filled_state_percent": {"Br 4p": 90, "Pb 6s": 8, "Pb 6p": 1, "the rest": 1}, "shares_of_the_lowest_empty_state_percent": {"Pb 6p": 73, "Br 4p": 14, "Pb 6s": 1, "the rest": 12}}, "structure": {"cell": {"a": 25.348, "b": 7.226, "c": 7.431}, "sites": [["Li", "4a", 0, 0.2261, 0], ["Li", "8b", 0.2068, 0.2951, 0.0249], ["Pb", "8b", 0.1007, 0.2205, 0.4614], ["Br", "4a", 0, 0.0642, 0.7016], ["Br", "8b", 0.0795, 0.3959, 0.0976], ["Br", "8b", 0.1574, 0.0922, 0.7808], ["Br", "8b", 0.2064, 0.377, 0.385]], "relaxed_in": "r²SCAN+rVV10", "starting_structure": "a calculated one from the Alexandria database"}, "ground_state": {"method": "r²SCAN+rVV10", "program": "our DFT code", "energy_above_hull_meV_per_atom": 54, "magnetic_order": "none"}, "notes_on_the_results": {"notes": ["Part of Pb 6p lies far down, among the s bands, which pull its lower mark down to −13.8 eV, and can pull its centre too, which comes out at −3.61 eV, so neither is given as a value.", "The remaining notes are on the crystal's structure and ground state.", "The crystal's relaxation moved far from the starting structure."]}, "run_times": {"this_property": ["Our DFT code, r²SCAN+rVV10 single point with density of states (24 atoms, 4×4×4 k-mesh, 8×8×8 k-mesh for the density of states): 2.7 min on 16 vCPUs (Intel Xeon)."]}}